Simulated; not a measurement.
{"formula": "LiBaUN3", "space_group": "P2_1/m", "property": "Bader charges", "method": {"name": "r²SCAN, with Bader's analysis of the density", "program": "our DFT code", "known_error": "In our tests on over 100 crystals, our DFT code's and VASP's mean charges of an element differed by 0.01 e in the median, and by about 0.3 e at most, in perchlorates, where our DFT code's match a calculation with all the electrons."}, "notes": ["Sites are numbered by element in the order of the structure's list, and are given only where an element's atoms differ by 0.05 e or more.", "A Bader charge is not an oxidation state: in a salt it's usually smaller, and in an alloy it also counts how the atoms share the space.", "Our own script averages the atoms' charges, and gives any maximum of the density on a bond between two like atoms of a non-metal or metalloid to those atoms.", "The values leave out spin–orbit coupling.", "The remaining notes are on the crystal's structure and ground state.", "In our tests against measurement, r²SCAN bound U₂N₃ too strongly, by 0.12 to 0.15 eV per atom, though it had UN's formation energy right.", "The gap in r²SCAN is typically 20 to 30% too narrow, by our tests.", "With spin–orbit coupling a gap in r²SCAN is usually too narrow, so it needn't be nearer the real one than the gap without."], "structure": {"cell": {"a": 7.413, "b": 3.633, "c": 7.481, "beta": 107.86}, "sites": [["Li", "2e", 0.0922, 0.25, 0.0731], ["Ba", "2e", 0.7529, 0.25, 0.2095], ["U", "2e", 0.6587, 0.25, 0.6812], ["N", "2e", 0.3676, 0.25, 0.1514], ["N", "2e", 0.3701, 0.25, 0.5406], ["N", "2e", 0.9366, 0.25, 0.8028]], "relaxed_in": "r²SCAN", "starting_structure": "a calculated one from the Alexandria database"}, "values": {"mean_charges_e": {"Li": 0.85, "Ba": 1.44, "U": 2.46, "N": -1.58}, "charges_of_unlike_sites_e": {"N1": -1.62, "N2": -1.47, "N3": -1.66}, "mean_basin_volumes_Å3": {"Li": 2.8, "Ba": 26.2, "U": 15.9, "N": 17.0}}, "ground_state": {"method": "r²SCAN", "program": "our DFT code", "energy_above_hull_meV_per_atom": 61, "magnetic_order": "none"}, "notes_on_the_results": {"notes": ["The remaining notes are on the crystal's structure and ground state.", "The crystal lies 61 meV per atom above another structure of this formula, one from our own calculations in space group Cmcm."]}, "run_times": {"this_property": ["Our DFT code, r²SCAN single point with Bader charges (12 atoms, 192 k-points): 62 s on 4 vCPUs (Intel Xeon)."]}}